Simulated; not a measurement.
{"formula": "RbLaSe4", "space_group": "P4/nbm", "property": "spin–orbit splittings at the band edges", "method": {"name": "r²SCAN with spin–orbit coupling", "program": "dft", "known_error": "In our tests on 11 semiconductors with no atom heavier than tellurium, r²SCAN's split-off energies were typically 5% under the measured ones (in Carrier and Wei, arXiv:cond-mat/0403409), while its gaps are usually too narrow, and its spin splittings have had only one test against measurement (Sakano et al., arXiv:1205.3005)."}, "notes": ["The bands, and so the gap, were made self-consistent with spin–orbit coupling, with no atom moved.", "The crystal has an inversion, which with time reversal keeps every level twofold, so no band's spins are split.", "Coordinates of k are in the reciprocal axes of the conventional cell.", "The remaining notes are on the crystal's structure and ground state.", "The gap in r²SCAN+rVV10 is typically 20 to 30% too narrow, by our tests."], "structure": {"origin_choice": 2, "cell": {"a": 6.439, "c": 8.632}, "sites": [["Rb", "2a", 0.25, 0.25, 0], ["La", "2b", 0.25, 0.25, 0.5], ["Se", "8m", 0.1185, 0.8815, 0.2887]], "relaxed_in": "r²SCAN+rVV10", "starting_structure": "a calculated one from the Open Quantum Materials Database"}, "values": {"r²SCAN_gap_without_the_coupling_eV": 1.15, "r²SCAN_gap_with_the_coupling_eV": 1.14, "valence_top_at": "Γ", "conduction_bottom_at": "near k = (0.27, 0.27, 0)", "valence_spin_splitting_meV": 0, "valence_spin_splitting_coefficient_α_eV_Å": 0, "conduction_spin_splitting_meV": 0, "conduction_spin_splitting_coefficient_α_eV_Å": 0}, "ground_state": {"method": "r²SCAN+rVV10", "program": "dft", "energy_above_hull_meV_per_atom": 7, "magnetic_order": "none"}, "notes_on_the_results": {"notes": ["Without the coupling, neither edge is a threefold level that lies clear of the other bands, so no split-off energy is given."]}, "run_times": {"this_property": ["r²SCAN single point, 2 runs (12 atoms): 9 s (36 k-points) and 14 s (96 k-points) on 4 vCPUs (AMD EPYC).", "r²SCAN single point with band energies, 3 runs (12 atoms, 36 k-points): from 8 s (bands at 21 k-points) to 17 s (bands at 43 k-points) on 4 vCPUs (AMD EPYC), summing to 35 s.", "r²SCAN+SOC single point with band energies (12 atoms, 36 k-points, with a search for the band edges over many further k-points): 17 s on 16 vCPUs (AMD EPYC).", "Together these used 8.4 vCPU-minutes."]}}